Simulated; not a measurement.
{"formula": "Ba2GaSnP", "space_group": "P2_1/m", "property": "phonon spectrum", "method": {"name": "harmonic phonons by finite displacements in r²SCAN+rVV10", "program": "The DFT code for the forces and phonopy 4.13 for the interpolation, with our own scripts for the force constants and sums", "known_error": "In our tests on crystals that r²SCAN makes metals without moments, the entropy at 298 K was typically 2% from the measured one and at worst 13% too low (13 crystals), the highest optical frequency at Γ, without any longitudinal shift, typically 4% and at worst 14% (14), and the zone's boundary wasn't tested."}, "notes": ["The force constants are from frozen waves at 8 distinct wavevectors, on a superlattice that is at least 9 Å across. The softest waves were calculated again with more k-points.", "The electrons are smeared by 0.15 eV, which weakens any anomaly that comes from the Fermi surface.", "On a superlattice under 10 Å across the displacements may be off by 5% or more, since it has few of the long waves on which they rest.", "The sums over the modes are given whether or not the crystal survives to each temperature, and leave out anharmonicity, thermal expansion and the electrons' part.", "The k-points can move a metal's low modes far: in our tests a denser mesh raised one by half in one metal, and made a large imaginary one real in another.", "An instability that the Fermi surface causes between the calculated wavevectors could be missed, as could a weak one to a uniform strain.", "The Debye temperature is that of a Debye spectrum with the same mean frequency, and can lie far from the usual one, which rests on the sound waves.", "The dispersion's lines are in the reciprocal axes of the conventional cell, and run from Γ up to the wave that doubles the primitive cell. A point with * is interpolated, which is least sure for the lowest branches, and can make a real mode imaginary. On a superlattice under 10 Å across, a low mode with * can be off by half or more, as one was in our test of HfVGe.", "Wavevectors q are in the reciprocal axes of the conventional cell.", "The values leave out spin–orbit coupling."], "caution": "Some of these results are doubtful; see the notes after them.", "structure": {"cell": {"a": 7.852, "b": 4.573, "c": 10.045, "beta": 107.56}, "sites": [["Ba", "2e", 0.1965, 0.25, 0.3975], ["Ba", "2e", 0.233, 0.25, 0.9675], ["Ga", "2e", 0.5208, 0.25, 0.7411], ["Sn", "2e", 0.6711, 0.25, 0.3001], ["P", "2e", 0.8254, 0.25, 0.8263]], "relaxed_in": "r²SCAN+rVV10", "starting_structure": "a calculated one from the Alexandria database"}, "values": {"has_imaginary_modes": false, "highest_frequency_cm-1": 369, "optical_frequencies_at_gamma_cm-1": [49, 52, 54, 58, 61, 69, 72, 77, 77, 78, 84, 87, 90, 98, 101, 113, 113, 170, 170, 173, 174, 194, 196, 196, 197, 348, 361], "frequencies_at_zone_boundary_cm-1": {"q = (0, 0, 1/2)": [25, 36, 36, 37, 53, 55, 62, 63, 64, 68, 69, 76, 78, 80, 91, 93, 99, 102, 110, 114, 170, 171, 174, 174, 195, 196, 206, 207, 351, 361], "q = (1/2, 0, 0)": [28, 35, 38, 46, 46, 50, 59, 60, 75, 76, 77, 78, 79, 81, 87, 91, 97, 99, 111, 113, 171, 171, 175, 175, 193, 194, 196, 202, 360, 369], "q = (1/2, 0, 1/2)": [31, 36, 39, 45, 57, 60, 64, 64, 65, 66, 72, 79, 79, 81, 87, 90, 102, 103, 106, 110, 171, 172, 174, 174, 195, 195, 196, 201, 359, 369], "q = (1/2, 1/2, 1/2)": [47, 47, 61, 61, 65, 65, 67, 67, 77, 77, 81, 81, 90, 90, 94, 94, 103, 103, 111, 111, 167, 167, 173, 173, 183, 183, 219, 219, 346, 346], "q = (1/2, 1/2, 0)": [48, 48, 58, 58, 64, 64, 71, 71, 79, 79, 80, 80, 88, 88, 94, 94, 103, 103, 112, 112, 167, 167, 174, 174, 184, 184, 219, 219, 346, 346], "q = (0, 1/2, 1/2)": [53, 53, 64, 64, 65, 65, 70, 70, 74, 74, 80, 80, 94, 94, 98, 98, 101, 101, 105, 105, 168, 168, 172, 172, 183, 183, 222, 222, 349, 349], "q = (0, 1/2, 0)": [54, 54, 58, 58, 65, 65, 72, 72, 77, 77, 83, 83, 87, 87, 100, 100, 101, 101, 105, 105, 168, 168, 172, 172, 183, 183, 222, 222, 349, 349]}, "dispersion_cm-1": {"(ζ, 0, 0)": {"ζ = 0": [0, 0, 0, 49, 52, 54, 58, 61, 69, 72, 77, 77, 78, 84, 87, 90, 98, 101, 113, 113, 170, 170, 173, 174, 194, 196, 196, 197, 348, 361], "ζ = 1/4*": [18, 20, 35, 47, 51, 51, 55, 60, 71, 74, 77, 78, 78, 82, 83, 95, 98, 104, 106, 116, 170, 170, 174, 175, 194, 194, 196, 200, 354, 365], "ζ = 1/2": [28, 35, 38, 46, 46, 50, 59, 60, 75, 76, 77, 78, 79, 81, 87, 91, 97, 99, 111, 113, 171, 171, 175, 175, 193, 194, 196, 202, 360, 369]}, "(0, ζ, 0)": {"ζ = 0": [0, 0, 0, 49, 52, 54, 58, 61, 69, 72, 77, 77, 78, 84, 87, 90, 98, 101, 113, 113, 170, 170, 173, 174, 194, 196, 196, 197, 348, 361], "ζ = 1/4*": [35, 43, 53, 53, 60, 61, 65, 68, 71, 71, 81, 85, 88, 89, 90, 96, 96, 99, 107, 108, 166, 167, 174, 175, 190, 190, 209, 209, 347, 356], "ζ = 1/2": [54, 54, 58, 58, 65, 65, 72, 72, 77, 77, 83, 83, 87, 87, 100, 100, 101, 101, 105, 105, 168, 168, 172, 172, 183, 183, 222, 222, 349, 349]}, "(0, 0, ζ)": {"ζ = 0": [0, 0, 0, 49, 52, 54, 58, 61, 69, 72, 77, 77, 78, 84, 87, 90, 98, 101, 113, 113, 170, 170, 173, 174, 194, 196, 196, 197, 348, 361], "ζ = 1/4*": [15, 19, 29, 45, 49, 54, 61, 62, 67, 71, 76, 78, 79, 79, 88, 94, 95, 104, 109, 115, 170, 171, 174, 174, 194, 196, 201, 202, 349, 361], "ζ = 1/2": [25, 36, 36, 37, 53, 55, 62, 63, 64, 68, 69, 76, 78, 80, 91, 93, 99, 102, 110, 114, 170, 171, 174, 174, 195, 196, 206, 207, 351, 361]}}, "density_of_states": {"bin_width_cm-1": 20, "percent_of_modes": [0, 3, 14, 19, 20, 11, 0, 0, 13, 8, 5, 1, 0, 0, 0, 0, 0, 5, 1]}, "mean_frequency_cm-1": 124, "mean_frequency_by_element_cm-1": {"Ba": 79, "Ga": 142, "Sn": 93, "P": 225}, "debye_temperature_of_the_mean_frequency_K": 237, "widest_gap_cm-1": 124, "branch_groups": [{"branches": 20, "range_cm-1": [0, 117], "kinetic_energy_percent": {"Ba": 58, "Sn": 24, "Ga": 16}}, {"branches": 4, "range_cm-1": [164, 177], "kinetic_energy_percent": {"Ga": 58, "Sn": 29}}, {"branches": 4, "range_cm-1": [183, 222], "kinetic_energy_percent": {"P": 90}}, {"branches": 2, "range_cm-1": [346, 369], "kinetic_energy_percent": {"P": 76, "Ga": 24}}], "zero_point_energy_meV_per_atom": 23.0, "vibrational_free_energy_meV_per_atom": {"50 K": 22, "100 K": 15, "200 K": -13, "298 K": -52, "600 K": -216, "1000 K": -493}, "vibrational_entropy_J_per_K_mol_atoms": {"50 K": 7.8, "100 K": 18.7, "200 K": 33.5, "298 K": 42.9, "600 K": 59.9, "1000 K": 72.6}, "isochoric_heat_capacity_J_per_K_mol_atoms": {"50 K": 12.3, "100 K": 19.1, "200 K": 22.9, "298 K": 24.0, "600 K": 24.7, "1000 K": 24.9}, "isochoric_specific_heat_at_298_K_J_per_g_K": 0.243, "mean_on_site_force_constant_N_per_m": {"Ba": 59, "Ga": 107, "Sn": 73, "P": 105}, "rms_displacement_along_one_axis_at_298_K_Å": {"Ba": 0.116, "Ga": 0.115, "Sn": 0.115, "P": 0.112}, "rms_displacement_along_one_axis_at_0_K_Å": {"Ba": 0.042, "Ga": 0.048, "Sn": 0.043, "P": 0.055}, "rms_displacement_by_axis_at_298_K_Å": {"Ba": {"a": 0.128, "b": 0.11, "c": 0.111}, "Ga": {"a": 0.111, "b": 0.108, "c": 0.127}, "Sn": {"a": 0.117, "b": 0.101, "c": 0.13}, "P": {"a": 0.112, "b": 0.111, "c": 0.119}}}, "ground_state": {"method": "r²SCAN+rVV10", "program": "dft", "energy_above_hull_meV_per_atom": 10, "magnetic_order": "none"}, "notes_on_the_results": {"notes": ["The zone's boundary is listed only where a wave doubles the cell. The softest mode there has 47% of its kinetic energy on Ba, 27% on Sn and 18% on Ga, and moves the atoms mostly along a.", "It's calculated as a metal, without LO–TO splitting, so if the real crystal has a gap, the top of each band of modes may be too low.", "The remaining notes are on the crystal's structure and ground state.", "The ground state's bands, in r²SCAN+rVV10, touch or overlap only slightly, and that functional can close a real gap."]}, "run_times": {"this_property": ["r²SCAN+rVV10 single point, 94 runs: from 15 s (10 atoms, 192 k-points) to 1.7 min (20 atoms, 192 k-points) on 16 vCPUs, summing to 62 min.", "phonopy, phonon spectrum and thermal properties from given force constants (10 atoms): 2 s on 4 vCPUs (AMD EPYC).", "phonopy, phonon density of states from given force constants (10 atoms): 2 s on 4 vCPUs (AMD EPYC).", "phonopy, phonon dispersion from given force constants (10 atoms): 2 s on 4 vCPUs (AMD EPYC).", "Together these used 17 vCPU-hours."]}}